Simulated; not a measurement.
{"formula": "Au2ZnAl6", "space_group": "Immm", "property": "Mössbauer parameters", "of": {"nucleus": "197Au"}, "method": {"name": "r²SCAN", "program": "dft", "known_error": "Those of linear gold(I) were 11 to 38% too small, and those of square-planar gold(III) up to 1.9 mm/s off, most of all where the measured one is near zero."}, "notes": ["Spin–orbit coupling is left out, which can move the gradients at and beside Au. In our tests it moved some heavy elements' by next to nothing, and Bi's in Bi₂Se₃ by over half.", "The line was fitted to shifts from −1.47 to +2.45 mm/s, so one outside that range may be further off."], "caution": "Some of these results are doubtful; see the notes after them.", "values": {"sites": {"Au": {"isomer_shift_mm_per_s": null, "quadrupole_splitting_mm_per_s": -0.03}}}, "structure": {"cell": {"a": 4.219, "b": 5.98, "c": 12.677}, "sites": [["Au", "4i", 0, 0, 0.3341], ["Zn", "2a", 0, 0, 0], ["Al", "4h", 0, 0.2534, 0.5], ["Al", "8l", 0, 0.2473, 0.1658]], "relaxed_in": "r²SCAN", "starting_structure": "a guess, made by putting other elements into another crystal's structure, and relaxing or resizing it with learned potentials"}, "ground_state": {"method": "r²SCAN", "program": "dft", "energy_above_hull_meV_per_atom": 0, "magnetic_order": "none"}, "notes_on_the_results": {"notes": ["The parameters are for atoms at rest. Velocities are for the γ ray of 77.3 keV. The splitting has the sign of eQVzz, for the ground level's tabulated quadrupole moment Q of +547 mb (Stone, IAEA, INDC(NDS)-0833, 2021).", "At Au the isomer shift comes out as +5.58 mm/s.", "At Au, a coarser mesh of k-points changes the quadrupole splitting by 0.01 mm/s.", "So its gradient, in 10²¹ V/m², isn't given as a value: Vzz = −0.29 along a and η = 0.58.", "By Löwdin's projections in the DFT code, Au's d orbitals hold 9.49 electrons, and dxy + dx²−y² − (dxz + dyz)/2 − dz² is 0.00, with z along the axis of Vzz. These counts move charge from anions to cations, so they compare only between sites with like neighbours, and to about 0.03 electron. A positive imbalance makes Vzz more positive, but uneven p orbitals, which aren't counted, often outweigh it.", "The isomer shift is against a source in Pt, from the density at the nucleus by a straight line that is fitted to the measured shifts of 12 sites. It misses those by nearly a fifth of their range, so the shift isn't given as a value."]}, "run_times": {"this_property": ["r²SCAN single point with electric field gradients (9 atoms, 2,560 k-points): 64 s on 4 vCPUs (Intel Xeon).", "r²SCAN single point with electric field gradients on a coarser k-mesh as a check (9 atoms, 1,125 k-points): 24 s on 4 vCPUs (Intel Xeon).", "r²SCAN single point (9 atoms, 540 k-points): 20 s on 4 vCPUs (AMD EPYC).", "Together these used 7.2 vCPU-minutes."]}}